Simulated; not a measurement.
{"formula": "AgTcH2F8", "space_group": "P-1", "property": "relaxed structure and formation energy", "method": {"name": "r²SCAN+rVV10", "program": "dft", "known_error": "On molecular and organic crystals with hydrogen in our tests, none with a Hubbard U, it put 14 formation energies 0.1 eV per atom below their measured enthalpies, and made volumes 5% too small, on average. Its competing phases and elements may have used any of our builds. Put on one zero, their energies agreed within 0.13 meV per atom in nine of ten, but about one magnetic run in fifty ended in another state."}, "notes": ["The hull is built from a list of measured and predicted phases of these elements, in the same method. Most of those were relaxed by a learned potential and then loosely by DFT, which in a few left the potential's cell as it was.", "In our tests the cohesive energies of 22 transition metals missed by 0.4 eV per atom on average, and a compound carries its elements' errors in proportion.", "The density takes Tc's mass number as 98.", "A label such as F1 counts that element's sites, in the structure's order.", "Through its 6 F, Ag shares edges with 2 Tc. Through its 6 F, Tc shares edges with 2 Ag.", "The formation energy is relative to fcc Ag, hcp Tc, H₂ molecules and F₂ molecules.", "Our list of phases has no other structure of this formula, so none was compared.", "Technetium has no stable isotope, so this crystal is radioactive.", "Without a U, the gap in r²SCAN+rVV10 of a compound with moments on an open d shell can be several times too narrow.", "r²SCAN+rVV10 can choose the wrong magnetic order, or give one to a crystal that really has none."], "caution": "Some of these results are doubtful; see the notes after them.", "values": {"formation_energy_eV_per_atom": -1.909, "energy_above_hull_meV_per_atom": 38, "cohesive_energy_eV_per_atom": 3.71, "band_gap_eV": 0.29, "gap_is_direct": false, "least_direct_gap_eV": 0.32, "density_g_per_cm3": 4.03, "volume_Å3_per_atom": 12.34, "magnetic_order": "ferromagnetic", "kind_of_order_is_decided_in_this_method": false, "net_moment_μB_per_formula_unit": 2.0, "dimensions_of_bonding": 1, "is_polar": false, "nearest_neighbours_Å": {"H–F": 0.96, "Tc–F": 1.84, "Ag–F": 2.44}, "neighbours": {"Ag": "6 F (2 at 2.44, 2 at 2.46 and 2 at 2.60 Å) [2 more F at 2.94 Å]", "Tc": "6 F (2 at 1.84, 2 at 1.86 and 2 at 1.94 Å) [TcF₆ octahedron, angles 85 to 95°]", "H": "1 F at 0.96 Å, facing 1 F at 1.55 Å (F–H···F 164°)", "F1": "1 Tc at 1.86 Å and 1 Ag at 2.44 Å (Tc–F–Ag 111°)", "F2": "1 Tc at 1.84 Å", "F3": "1 H at 1.55 Å (bonded to another atom), 1 Tc at 1.94 Å and 1 Ag at 2.60 Å (Tc–F–Ag 103°)", "F4": "1 H at 0.96 Å and 1 Ag at 2.46 Å"}, "shortest_distances_of_other_pairs_Å": {"Ag–Tc": 3.57}, "lowest_mixture_of_other_formulas": [{"formula": "AgTcF6", "space_group": "R-3", "share_of_atoms": 0.667, "formation_energy_eV_per_atom": -2.082, "structure_is_by_analogy": true}, {"formula": "HF", "space_group": "Cmc2_1", "share_of_atoms": 0.333, "formation_energy_eV_per_atom": -1.678, "structure_is_from": "our own calculations"}], "energy_above_that_mixture_meV_per_atom": 38}, "structure": {"cell": {"a": 4.628, "b": 4.744, "c": 7.135, "alpha": 93.92, "beta": 93.79, "gamma": 107.94}, "sites": [["Ag", "1a", 0, 0, 0], ["Tc", "1b", 0, 0, 0.5], ["H", "2i", 0.3119, 0.5515, 0.8337], ["F", "2i", 0.2161, 0.2173, 0.318], ["F", "2i", 0.2449, 0.76, 0.4989], ["F", "2i", 0.251, 0.2507, 0.7134], ["F", "2i", 0.3384, 0.7024, 0.9354]], "relaxed_in": "r²SCAN+rVV10", "before_relaxation": {"source": "a calculated one from the Alexandria database", "space_group": "P-1", "cell": {"a": 4.842, "b": 4.952, "c": 7.348, "alpha": 98.24, "beta": 92.61, "gamma": 105.94}, "sites": [["Ag", "1a", 0, 0, 0], ["Tc", "1b", 0, 0, 0.5], ["H", "2i", 0.2881, 0.542, 0.8331], ["F", "2i", 0.2071, 0.187, 0.3184], ["F", "2i", 0.24, 0.7619, 0.4975], ["F", "2i", 0.2416, 0.2588, 0.711], ["F", "2i", 0.3195, 0.7016, 0.9345]]}}, "notes_on_the_results": {"notes": ["DFT reaches this structure both by itself and after a learned potential has taken the relaxation's first steps. No distortion of lower symmetry was looked for, except any that an order of spins or orbitals brings, so the crystal may be unstable against one.", "The strongest bonds, judged by their lengths, form chains, and the shortest contact between those is H–F at 1.55 Å. Between atoms other than H it is F–F at 2.49 Å.", "The magnetic order is undecided, since the lowest states are too close to rank with confidence.", "The gap depends on the order: in r²SCAN+rVV10 and on the same k-points, another state, with opposed spins and no net moment, has a gap that is 0.11 eV wider.", "The band gap is indirect, from the zone-boundary point k = (0.5, 0, 0) to a point near k = (−0.53, 0.3, 0.5). Both edges of the gap belong to the majority spin. The least direct gap within one spin lies at the zone-boundary point k = (0.5, 0, 0). Here k is in the reciprocal axes of the conventional cell."]}, "run_times": {"relaxation_and_ground_state": ["The learned potential PET-MAD, first guess at the structure, which DFT may not use (12 atoms): 16 s on 4 vCPUs (AMD EPYC).", "r²SCAN+rVV10 single point, 23 runs: from 7 s (12 atoms, 60 k-points, spin-polarised) to 39 s (48 atoms, 36 k-points, spin-polarised, light settings) on 16 vCPUs, summing to 6.0 min.", "r²SCAN+rVV10 relaxation, 9 runs (spin-polarised): from 10 s (12 atoms, 64 k-points, 2 steps) to 2.1 min (24 atoms, 72 k-points, 13 steps) on 16 vCPUs (Intel Xeon), summing to 6.6 min.", "r²SCAN+rVV10 single point with band energies, 2 runs (12 atoms, 320 k-points, spin-polarised): 24 s (bands at 22 k-points) and 44 s (bands at 404 k-points) on 16 vCPUs (Intel Xeon).", "Together these used 3.7 vCPU-hours."]}}